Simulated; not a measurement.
{"formula": "Bi2S3", "space_group": "Pnma", "property": "core-level binding energy in X-ray photoemission", "of": {"line": "S 2p3/2"}, "method": {"name": "HSE06 without the valence electrons' spin–orbit coupling, with a core electron taken out of one atom in a supercell of 60 atoms, and the valence electrons relaxed (ΔSCF)", "program": "our DFT code", "known_error": "In our tests without moments, this calculation in HSE06 missed 25 measured lines of B to Ti by 0.45 eV on average, mostly on the low side."}, "notes": ["The hole leaves the supercell charged. Our DFT code adds 0.15 eV for its periodic images, with the electrons' permittivity of 9.6 to 13.1 that it gives in r²SCAN.", "Counted from the valence band's top, an energy tells as much of that top as of the atom's charge, and a spectrum that is counted from the Fermi level would lie higher.", "The sites of S are numbered as the structure lists them, and a value without a site is the mean over its atoms.", "The energies are the calculation's own, with no measured line to set their scale. In the supercell, our DFT code's search for a lower state of the electrons was off. Satellites, vibrations and surfaces are left out.", "The remaining notes are on the crystal's structure and ground state.", "Without spin–orbit coupling, the gap in r²SCAN+rVV10 of a compound of Pb, Bi or Po can be far wider than the real one, as it is in PbTe and Bi₂Te₃.", "With spin–orbit coupling a gap in r²SCAN+rVV10 is usually too narrow, so it needn't be nearer the real one than the gap without."], "caution": "The crystal's structure or ground state is in some doubt; see the notes after the results.", "values": {"binding_energy_from_the_valence_band_top_eV": 159.65, "binding_energy_from_the_valence_band_top_by_site_eV": {"S1": 159.72, "S2": 159.64, "S3": 159.59}, "counted_from": "the valence band's top"}, "structure": {"cell": {"a": 11.361, "b": 3.987, "c": 11.076}, "sites": [["Bi", "4c", 0.0133, 0.25, 0.1743], ["Bi", "4c", 0.3393, 0.25, 0.9672], ["S", "4c", 0.0491, 0.25, 0.6286], ["S", "4c", 0.2141, 0.25, 0.3067], ["S", "4c", 0.3784, 0.25, 0.5572]], "relaxed_in": "r²SCAN+rVV10", "starting_structure": "a measured one from the Crystallography Open Database"}, "ground_state": {"method": "r²SCAN+rVV10", "program": "our DFT code", "energy_above_hull_meV_per_atom": 0, "magnetic_order": "none"}, "notes_on_the_results": {"notes": ["The same calculation in plain r²SCAN gives a mean of 161.97 eV. Part of that difference is the core's own, and alike in all of the element's crystals.", "The remaining notes are on the crystal's structure and ground state.", "Only estimates put some other structures of this formula higher, so one may still be lower. They rest partly on a stored DFT result in ABINIT's r²SCAN, shifted by a fit to the scale of our DFT code's r²SCAN+rVV10, and partly on a structure that a learned potential relaxed, and DFT didn't."]}, "run_times": {"this_property": ["Our DFT code, HSE06 single point (20 atoms, 24 k-points): 28 s on 16 vCPUs (AMD EPYC).", "Our DFT code, r²SCAN DFPT permittivity and Born charges with their ground state (20 atoms, 40 k-points, further k-points of its own for the field's response): 46 s on 16 vCPUs (AMD EPYC).", "pydefect, image-charge correction: 3 s on 4 vCPUs (Intel Xeon).", "Our DFT code, HSE06 ΔSCF core-level binding energy from a ground state and a spin-polarised core-hole run, 3 runs (60 atoms, 8 k-points): 58 to 72 min each on 32 vCPUs (Intel Xeon), summing to 3.2 h.", "Our DFT code, r²SCAN+rVV10 single point (20 atoms, 24 k-points): 8 s on 4 vCPUs (AMD EPYC).", "Our DFT code, r²SCAN single point (20 atoms, 24 k-points): 11 s on 4 vCPUs (AMD EPYC).", "Our DFT code, r²SCAN ΔSCF core-level binding energy from a ground state and a spin-polarised core-hole run, 3 runs (60 atoms, 8 k-points): 2.0 to 2.5 min each on 16 vCPUs (AMD EPYC), summing to 6.7 min.", "Together these used 106 vCPU-hours."]}}